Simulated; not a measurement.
{"formula": "SrPd6Ga4", "space_group": "P-6m2", "property": "relaxed structure and formation energy", "method": {"name": "r²SCAN", "program": "dft", "known_error": "On alloys and other crystals with few anions or none in our tests, it missed measured formation enthalpies by 0.05 eV per atom and volumes by 1.5% on average. Its competing phases and elements may have used any of our builds. Put on one zero, their energies agreed within 0.13 meV per atom in nine of ten, but about one magnetic run in fifty ended in another state."}, "notes": ["A learned potential took the relaxation's first steps, and DFT finished it. No distortion of lower symmetry was looked for, except any that an order of spins or orbitals brings, so the crystal may be unstable against one.", "The hull is built from a list of measured and predicted phases of these elements, in the same method. Most of those were relaxed by a learned potential and then loosely by DFT, which in a few left the potential's cell as it was.", "In our tests the cohesive energies of 22 transition metals missed by 0.4 eV per atom on average, and a compound carries its elements' errors in proportion.", "The states at the Fermi level are averaged over about 0.1 eV.", "A label such as Pd1 counts that element's sites, in the structure's order.", "The formation energy is relative to fcc Sr (ferromagnetic in r²SCAN, unlike the real metal; the moments lower that metal by about 8 meV per Sr atom), fcc Pd (ferromagnetic in r²SCAN, unlike the real metal; the moments lower that metal by about 10 meV per Pd atom) and α-Ga.", "Our list of phases has no other structure of this formula, so none was compared."], "values": {"formation_energy_eV_per_atom": -0.743, "energy_above_hull_meV_per_atom": 0, "cohesive_energy_eV_per_atom": 4.18, "band_gap_eV": 0.0, "states_at_fermi_level_per_eV_per_atom": 0.38, "unenhanced_sommerfeld_coefficient_mJ_per_K2_per_mol_of_atoms": 0.89, "density_g_per_cm3": 9.09, "volume_Å3_per_atom": 16.69, "magnetic_order": "none", "dimensions_of_bonding": 3, "is_polar": false, "nearest_neighbours_Å": {"Pd–Ga": 2.52, "Sr–Pd": 3.23}, "neighbours": {"Sr": "12 Pd (6 at 3.23 and 6 at 3.68 Å) and 6 Ga at 3.24 Å", "Pd1": "5 Ga (1 at 2.52 and 4 at 2.60 Å), 6 Pd (2 at 2.93 and 4 at 2.98 Å) and 2 Sr at 3.68 Å", "Pd2": "4 Ga (2 at 2.56 and 2 at 2.59 Å), 6 Pd (2 at 2.89 and 4 at 2.98 Å) and 2 Sr at 3.23 Å [distorted cuboctahedron]", "Ga1": "9 Pd (3 at 2.52 and 6 at 2.59 Å) [tricapped trigonal prism]", "Ga2": "6 Pd (2 at 2.56 and 4 at 2.60 Å), 2 Ga at 2.86 Å and 2 Sr at 3.24 Å"}, "shortest_distances_of_other_pairs_Å": {"Sr–Sr": 3.97}, "lowest_mixture_of_other_formulas": [{"formula": "SrPd3Ga2", "space_group": "P6/mmm", "share_of_atoms": 0.545, "formation_energy_eV_per_atom": -0.812, "structure_is_from": "OQMD"}, {"formula": "Pd2Ga", "space_group": "Pnma", "share_of_atoms": 0.273, "formation_energy_eV_per_atom": -0.645, "structure_is_from": "the Materials Project"}, {"formula": "PdGa", "space_group": "P2_13", "share_of_atoms": 0.182, "formation_energy_eV_per_atom": -0.656, "structure_is_from": "the Materials Project"}], "energy_above_that_mixture_meV_per_atom": -5}, "structure": {"cell": {"a": 7.307, "c": 3.971}, "sites": [["Sr", "1a", 0, 0, 0], ["Pd", "3j", 0.5328, 0.4672, 0], ["Pd", "3k", 0.2016, 0.7984, 0.5], ["Ga", "1c", "1/3", "2/3", 0], ["Ga", "3k", 0.7973, 0.2027, 0.5]], "relaxed_in": "r²SCAN", "before_relaxation": {"source": "a calculated one from the Alexandria database", "space_group": "P-6m2", "cell": {"a": 7.403, "c": 3.979}, "sites": [["Sr", "1a", 0, 0, 0], ["Pd", "3j", 0.5333, 0.4667, 0], ["Pd", "3k", 0.2014, 0.7986, 0.5], ["Ga", "1c", "1/3", "2/3", 0], ["Ga", "3k", 0.7984, 0.2016, 0.5]]}}, "notes_on_the_results": {"notes": ["The relaxed crystal is itself among the listed phases, one from Alexandria.", "No lower state came from starting with parallel spins."]}, "run_times": {"relaxation_and_ground_state": ["The learned potential PET-MAD, first guess at the structure, which DFT may not use (11 atoms): 17 s on 4 vCPUs (AMD EPYC).", "r²SCAN single point, 5 runs (11 atoms): from 13 s (225 k-points, light settings) to 33 s (225 k-points, spin-polarised, light settings) on 4 vCPUs (Intel Xeon), summing to 1.9 min.", "r²SCAN relaxation (11 atoms, 250 k-points, 4 steps): 50 s on 4 vCPUs (Intel Xeon Platinum 8259CL).", "r²SCAN single point with band energies (11 atoms, 360 k-points, bands at 128 k-points): 36 s on 4 vCPUs (AMD EPYC 9R45).", "Together these used 15 vCPU-minutes."]}}